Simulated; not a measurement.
{"formula": "Ba2AlSn2", "space_group": "Ibam", "property": "relaxed structure and formation energy", "method": {"name": "r²SCAN", "program": "dft", "known_error": "On alloys and other crystals with few anions or none in our tests, it missed measured formation enthalpies by 0.05 eV per atom and volumes by 1.5% on average. Its competing phases and elements may have used any of our builds. Put on one zero, their energies agreed within 0.13 meV per atom in nine of ten, but about one magnetic run in fifty ended in another state."}, "notes": ["A learned potential took the relaxation's first steps, and DFT finished it. No distortion of lower symmetry was looked for, except any that an order of spins or orbitals brings, so the crystal may be unstable against one.", "The values with spin–orbit coupling rest on a further run, with no atom moved. All the others leave it out.", "The hull is built from a list of measured and predicted phases of these elements, in the same method. Most of those were relaxed by a learned potential and then loosely by DFT, which in a few left the potential's cell as it was.", "The states at the Fermi level are averaged over about 0.1 eV.", "The formation energy is relative to bcc Ba, fcc Al and grey Sn.", "Our list of phases has no other structure of this formula, so none was compared.", "r²SCAN puts grey tin, the reference for Sn, about 0.1 eV per atom too far below white tin, the metal (against the real difference in Mehl et al., arXiv:2010.07168). So a metal's formation energy can be about 0.1 eV too high for each Sn atom, as our fit to measured intermetallics also finds, with a wide scatter. That changes its energy above the hull only where elemental Sn is a competing phase."], "structure": {"cell": {"a": 7.413, "b": 14.603, "c": 6.922}, "sites": [["Ba", "8j", 0.1981, 0.3609, 0], ["Al", "4a", 0, 0, 0.25], ["Sn", "8j", 0.2038, 0.1083, 0]], "relaxed_in": "r²SCAN", "before_relaxation": {"source": "a calculated one from the Alexandria database", "space_group": "Ibam", "cell": {"a": 7.408, "b": 14.595, "c": 6.991}, "sites": [["Ba", "8j", 0.1991, 0.3614, 0], ["Al", "4a", 0, 0, 0.25], ["Sn", "8j", 0.2049, 0.109, 0]]}}, "values": {"formation_energy_eV_per_atom": -0.619, "energy_above_hull_meV_per_atom": 65, "cohesive_energy_eV_per_atom": 3.46, "band_gap_eV": 0.0, "states_at_fermi_level_per_eV_per_atom": 0.51, "unenhanced_sommerfeld_coefficient_mJ_per_K2_per_mol_of_atoms": 1.21, "density_g_per_cm3": 4.78, "volume_Å3_per_atom": 37.47, "magnetic_order": "none", "formation_energy_with_spin_orbit_eV_per_atom": -0.624, "band_gap_with_spin_orbit_eV": 0.0, "states_at_fermi_level_with_spin_orbit_per_eV_per_atom": 0.52, "dimensions_of_bonding": 3, "is_polar": false, "nearest_neighbours_Å": {"Al–Sn": 2.79, "Ba–Al": 3.48}, "neighbours": {"Ba": "2 Al at 3.48 Å and 6 Sn at 3.57 to 3.78 Å", "Al": "4 Sn at 2.79 Å, 2 Al at 3.46 Å and 4 Ba at 3.48 Å", "Sn": "2 Al at 2.79 Å (77° apart) and 6 Ba at 3.57 to 3.78 Å"}, "lowest_mixture_of_other_formulas": [{"formula": "BaSn", "space_group": "Cmcm", "share_of_atoms": 0.533, "formation_energy_eV_per_atom": -0.846, "structure_is_from": "the Materials Project"}, {"formula": "Ba3Al2Sn4", "space_group": "C2/m", "share_of_atoms": 0.3, "formation_energy_eV_per_atom": -0.622, "structure_is_from": "OQMD"}, {"formula": "BaAl4", "space_group": "I4/mmm", "share_of_atoms": 0.167, "formation_energy_eV_per_atom": -0.28, "structure_is_from": "the Materials Project"}], "energy_above_that_mixture_meV_per_atom": 65}, "notes_on_the_results": {"notes": ["No lower state came from starting with parallel or opposed spins."]}, "run_times": {"relaxation_and_ground_state": ["The learned potential PET-MAD, first guess at the structure, which DFT may not use (10 atoms): 11 s on 4 vCPUs (AMD EPYC).", "r²SCAN single point, 6 runs (10 atoms): from 11 s (96 k-points, light settings) to 30 s (96 k-points, spin-polarised, light settings) on 4 vCPUs, summing to 2.1 min.", "r²SCAN single point, 3 runs (spin-polarised, light settings): from 9 s (10 atoms, 96 k-points) to 14 s (20 atoms, 48 k-points) on 16 vCPUs (AMD EPYC), summing to 34 s.", "r²SCAN relaxation, 2 runs (10 atoms): 9 s (120 k-points, 4 steps) and 13 s (245 k-points, 3 steps) on 16 vCPUs (AMD EPYC).", "r²SCAN single point with band energies (10 atoms, 128 k-points, bands at 115 k-points): 14 s on 16 vCPUs (AMD EPYC).", "r²SCAN single point with density of states (10 atoms, 48 k-points, 384-point k-mesh for the density of states): 11 s on 16 vCPUs (AMD EPYC).", "r²SCAN+SOC single point with density of states (10 atoms, 48 k-points, 384-point k-mesh for the density of states): 25 s on 16 vCPUs (AMD EPYC).", "Together these used 37 vCPU-minutes."]}}